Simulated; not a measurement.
{"formula": "Ba2Cu4Te4O11Cl4", "space_group": "P-1", "property": "effective masses", "method": {"name": "r²SCAN without spin–orbit coupling or phonons, as the bare bands' conductivity masses, averaged over each edge's carriers at 300 K", "program": "The DFT code and BoltzTraP2 26.3.1"}, "notes": ["A carrier's mass is the harmonic mean over directions.", "The distance to the next band is the least at one k-point, among the states within 0.1 eV of the edge.", "Spin–orbit coupling on its heavy atoms can change the masses markedly.", "The moments are held in their order, which a real crystal may have lost at 300 K. Another order, even of nearly the same energy, can halve or double a heavy mass.", "Values are capped at 50 mₑ. A heavier mass is only rough, and the interpolation's noise can make it far too light.", "The remaining notes are on the crystal's structure and ground state.", "r²SCAN can choose the wrong magnetic order, or give one to a crystal that really has none."], "caution": "Some of these results are doubtful; see the notes after them.", "structure": {"cell": {"a": 9.259, "b": 9.263, "c": 12.199, "alpha": 110.76, "beta": 98.45, "gamma": 108.36}, "sites": [["Ba", "2i", 0.0189, 0.2798, 0.0505], ["Ba", "2i", 0.4784, 0.2158, 0.9418], ["Cu", "2i", 0.187, 0.4013, 0.8309], ["Cu", "2i", 0.2266, 0.0975, 0.5147], ["Cu", "2i", 0.2968, 0.4121, 0.4633], ["Cu", "2i", 0.3152, 0.1008, 0.1707], ["Te", "2i", 0.0251, 0.9749, 0.7414], ["Te", "2i", 0.22, 0.7794, 0.2604], ["Te", "2i", 0.2704, 0.745, 0.7609], ["Te", "2i", 0.4507, 0.5246, 0.2375], ["Cl", "2i", 0.1258, 0.4609, 0.3457], ["Cl", "2i", 0.1581, 0.3186, 0.5878], ["Cl", "2i", 0.3698, 0.0424, 0.6429], ["Cl", "2i", 0.4742, 0.298, 0.4125], ["O", "2i", 0.0221, 0.6187, 0.1479], ["O", "2i", 0.0893, 0.0556, 0.1474], ["O", "2i", 0.1262, 0.9476, 0.336], ["O", "2i", 0.1648, 0.1965, 0.8505], ["O", "2i", 0.1938, 0.9077, 0.8462], ["O", "2i", 0.2285, 0.6355, 0.8633], ["O", "2i", 0.2787, 0.873, 0.1516], ["O", "2i", 0.3091, 0.5884, 0.154], ["O", "2i", 0.3308, 0.295, 0.1355], ["O", "2i", 0.4152, 0.4523, 0.8624], ["O", "2i", 0.48, 0.8851, 0.8606]], "relaxed_in": "r²SCAN", "starting_structure": "a calculated one from the Materials Project"}, "values": {"electron_mass_mₑ": 5.5, "electron_masses_by_direction_mₑ": {"at 10° from [1−10]": 2.8, "at 11° from [110]": 5.2, "normal to the ab plane": "over 50"}, "electron_density_of_states_mass_mₑ": 7.7, "effective_density_of_conduction_states_at_300_K_per_cm3": 5.4e+20, "conduction_bottom_at": "Γ", "distance_to_the_next_conduction_band_of_its_spin_eV": 0.0, "hole_mass_mₑ": 36, "hole_masses_by_direction_mₑ": {"at 12° from b": 15, "at 22° from the normal to the bc plane": "over 50", "at 2° from the normal to the ab plane": "over 50"}, "hole_density_of_states_mass_mₑ": 12, "effective_density_of_valence_states_at_300_K_per_cm3": 9.9e+20, "valence_top_at": "Γ", "distance_to_the_next_valence_band_of_its_spin_eV": 0.02}, "ground_state": {"method": "r²SCAN", "program": "dft", "energy_above_hull_meV_per_atom": 0, "magnetic_order": "antiferromagnetic"}, "notes_on_the_results": {"notes": ["Electrons, whose edge lies at Γ: 2.81 mₑ at 10° from [1−10], 5.24 at 11° from [110] and 7500 normal to the ab plane, with a harmonic mean of 5.49. Their density-of-states mass, with all bands and valleys, is 7.73 mₑ. At the edge's own wavevector, the next band of its spin lies 0.05 eV higher. Among the states within 0.1 eV of the edge, that vertical distance falls to zero.", "Holes, whose edge lies at Γ: 14.6 mₑ at 12° from b, 78 at 22° from the normal to the bc plane and 370 at 2° from the normal to the ab plane, with a harmonic mean of 35.7. Their density-of-states mass, with all bands and valleys, is 11.6 mₑ. At the edge's own wavevector, the next band of its spin lies 0.07 eV lower. Among the states within 0.1 eV of the edge, that vertical distance falls to about 0.02 eV.", "The gap of these bands, 0.34 eV, is well under HSE06's, 2.50, but HSE06 can overstate the gaps of such compounds, so either may be the nearer.", "The remaining notes are on the crystal's structure and ground state.", "The ground state's band edges weren't searched for again with spin–orbit coupling, so its gap with that may be too wide.", "Without a U, the gap in r²SCAN of a compound with moments on an open d shell can be several times too narrow."], "on_the_method": {"known_error": "We have no test on magnets or on bands as narrow as its electrons' and holes', whose masses depend strongly on the functional, and whose real carriers often hop as small polarons."}}, "run_times": {"this_property": ["r²SCAN single point with band energies, 7 runs (50 atoms, 48 k-points, spin-polarised): from 2.9 min (bands at 38 k-points) to 9.6 min (bands at 160 k-points) on 16 vCPUs (AMD EPYC), summing to 50 min.", "BoltzTraP2, band interpolation and Boltzmann transport (50 atoms, 22 bands, 297 irreducible k-points): 4 s on 4 vCPUs (AMD EPYC).", "Together these used 13 vCPU-hours."]}}